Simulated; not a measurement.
{"formula": "CsPuIrO6", "space_group": "C2/m", "property": "orbital make-up of the electronic states", "method": {"name": "r²SCAN+U (U = 1 eV on Pu), with Löwdin's projections of the states", "program": "dft", "known_error": "We haven't tested it with a U on an f shell, and without a U another choice of orbitals often changes a share by 10 to 60% of itself, and typically moves a centre by 0.1 eV, or by 0.3 for an early metal's d and 0.7 for a metal's p."}, "notes": ["The DFT code projects the states on free atoms' orbitals, made orthogonal by Löwdin's method, and our own script averages over energy, so counts and shares are approximate.", "A shell's centre is the mean energy of the middle 80% of its filled states, over all its element's atoms, and its marks are the means around their 10% and 90% points. Its count includes its share of the bonds, so a formally empty shell has one too.", "What a shell has below the lowest energy that is counted, as in the 2s bands of N, O and F, is left out, so its count can be short.", "Energies are from the Fermi level, and states are counted down to −12 eV, or −17 for Cs 5p. A shell may have gaps between its marks, so its centre is a mean and needn't be a level. Weight in a distant band can pull a mark far out, and the centre too.", "The U lowers the filled states of the shell that it acts on and raises the empty ones, so these figures depend on its size.", "In reality the 5f states of Pu are much changed by spin–orbit coupling and by correlation, which are left out, so their figures are only a rough guide.", "Densities of states are of both spins, and are converged to about 5%, except beside narrow peaks and in dips. Those at the Fermi level are averaged over about 0.1 eV, so beside a steep edge they take in its tail.", "The empty d shell of Cs isn't projected on, though those of Ca, Sr and Ba are. So the other atoms' figures take in part of that weight, and can read up to about a fifth higher than they would beside one of those three.", "The rest of the states lies in shells that aren't named, such as most elements' outer s, or in no orbital, as between the atoms. Most metals' empty p shells aren't projected on, so their neighbours' counts and shares take in part of that weight.", "The d shell of Pu is wide enough to take in part of the neighbours' states, so its weight in the filled states and at the Fermi level can be too high.", "These states are calculated without spin–orbit coupling, which would split Cs 5p and Ir 5d.", "The remaining notes are on the crystal's structure and ground state.", "The magnetic orders were compared without spin–orbit coupling, which is strong on Ir, and can change which is lowest.", "r²SCAN+U can choose the wrong magnetic order, or give one to a crystal that really has none."], "caution": "The crystal's structure or ground state is in some doubt; see the notes after the results.", "values": {"filled_shells": {"Cs 5p": {"electrons_per_atom": 5.9, "centre_eV": -7.5, "lower_mark_eV": -7.7, "upper_mark_eV": -6.8}, "Pu 6d": {"electrons_per_atom": 1.5, "centre_eV": -4.22, "lower_mark_eV": -6.9, "upper_mark_eV": -2.1}, "Pu 5f": {"electrons_per_atom": 4.8, "centre_eV": -2.02, "lower_mark_eV": -4.0, "upper_mark_eV": -0.7}, "Ir 5d": {"electrons_per_atom": 6.1, "centre_eV": -4.89, "lower_mark_eV": -7.3, "upper_mark_eV": -0.6}, "O 2p": {"electrons_per_atom": 4.7, "centre_eV": -3.42, "lower_mark_eV": -6.4, "upper_mark_eV": -1.3}}, "states_at_the_fermi_level_per_eV_per_atom": 0.12, "mean_states_per_eV_per_atom_in_ranges_from_the_fermi_level": {"−1.5 to 0 eV": 0.51, "−0.3 to 0 eV": 0.18, "0 to 0.3 eV": 0.13, "0 to 1.5 eV": 0.28}, "shares_at_the_fermi_level_percent": {"O 2p": 47, "Ir 5d": 34, "Pu 5f": 14, "Pu 6d": 1, "the rest": 3}, "states_at_the_fermi_level_per_eV_per_atom_of_its_element": {"Pu 6d": 0.012, "Pu 5f": 0.15, "Ir 5d": 0.37, "O 2p": 0.085}}, "structure": {"cell": {"a": 13.067, "b": 7.306, "c": 7.808, "beta": 125.39}, "sites": [["Cs", "4i", 0.3945, 0, 0.6501], ["Pu", "2a", 0, 0, 0], ["Pu", "2c", 0, 0, 0.5], ["Ir", "4e", 0.25, 0.25, 0], ["O", "4i", 0.0773, 0, 0.3539], ["O", "4i", 0.3011, 0, 0.0388], ["O", "8j", 0.1231, 0.2027, 0.0536], ["O", "8j", 0.129, 0.2136, 0.7097]], "relaxed_in": "r²SCAN+U (U = 1 eV on Pu)", "starting_structure": "a calculated one from the Alexandria database"}, "ground_state": {"method": "r²SCAN+U", "program": "dft", "energy_above_hull_meV_per_atom": 55, "magnetic_order": "ferrimagnetic"}, "notes_on_the_results": {"notes": ["Within 1.5 eV of the Fermi level the density of states, per eV and atom and averaged over about 0.1 eV, is highest (0.82) at −0.55 eV. Within 1.5 eV of the Fermi level it is lowest (0.12) at +0.10 eV.", "The remaining notes are on the crystal's structure and ground state.", "The crystal's relaxation began in space group Imma with 18 atoms in the primitive cell, and didn't keep that symmetry.", "The ground state's moments on plutonium are the spins alone, without the orbital moments that spin–orbit coupling brings. The real moments on plutonium, and their order, may be quite different, or they may vanish.", "The electrons with a U may settle in several states, and this is the lowest that a search found in this cell. An order of f orbitals can distort a crystal far more here than it really does.", "The crystal comes out as a metal with its U, which suits insulators: a U favours moments, and an order of charges or orbitals that would open a gap can be missed."]}, "run_times": {"this_property": ["r²SCAN+U single point with density of states (18 atoms, 6×6×6 k-mesh, 11×11×11 k-mesh for the density of states, spin-polarised): 12 min on 16 vCPUs (Intel Xeon)."]}}